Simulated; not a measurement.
{"formula": "K3Li2NbF9", "space_group": "P-3m1", "property": "relaxed structure and formation energy", "method": {"name": "r²SCAN", "program": "dft", "known_error": "On oxides and halides in our tests, it missed measured formation enthalpies by 0.07 eV per atom and volumes by 1% on average. Its competing phases and elements may have used any of our builds. Put on one zero, their energies agreed within 0.13 meV per atom in nine of ten, but about one magnetic run in fifty ended in another state."}, "notes": ["A learned potential took the relaxation's first steps, and DFT finished it. No distortion of lower symmetry was looked for, except any that an order of spins or orbitals brings, so the crystal may be unstable against one.", "The hull is built from a list of measured and predicted phases of these elements, in the same method. Most of those were relaxed by a learned potential and then loosely by DFT, which in a few left the potential's cell as it was.", "In our tests the cohesive energies of 22 transition metals missed by 0.4 eV per atom on average, and a compound carries its elements' errors in proportion.", "A label such as K1 counts that element's sites, in the structure's order.", "The formation energy is relative to bcc K, bcc Li, bcc Nb and F₂ molecules.", "Our list of phases has no other structure of this formula, so none was compared.", "r²SCAN can choose the wrong magnetic order, or give one to a crystal that really has none."], "caution": "Some of these results are doubtful; see the notes after them.", "structure": {"cell": {"a": 5.766, "c": 7.131}, "sites": [["K", "1a", 0, 0, 0], ["K", "2d", "1/3", "2/3", 0.2887], ["Li", "2d", "1/3", "2/3", 0.8778], ["Nb", "1b", 0, 0, 0.5], ["F", "3e", 0.5, 0, 0], ["F", "6i", 0.1664, 0.8336, 0.6503]], "relaxed_in": "r²SCAN", "before_relaxation": {"source": "a calculated one from the Alexandria database", "space_group": "P-3m1", "cell": {"a": 5.839, "c": 7.569}, "sites": [["K", "1a", 0, 0, 0], ["K", "2d", "1/3", "2/3", 0.275], ["Li", "2d", "1/3", "2/3", 0.8817], ["Nb", "1b", 0, 0, 0.5], ["F", "3e", 0.5, 0, 0], ["F", "6i", 0.1597, 0.8403, 0.659]]}}, "values": {"formation_energy_eV_per_atom": -3.161, "energy_above_hull_meV_per_atom": 42, "cohesive_energy_eV_per_atom": 4.5, "band_gap_eV": 0.78, "gap_is_direct": false, "least_direct_gap_eV": 0.82, "density_g_per_cm3": 3.19, "volume_Å3_per_atom": 13.69, "magnetic_order": "ferromagnetic", "kind_of_order_is_decided_in_this_method": false, "net_moment_μB_per_formula_unit": 1.0, "dimensions_of_bonding": 3, "is_polar": false, "nearest_neighbours_Å": {"Li–F": 1.88, "Nb–F": 1.98, "K–F": 2.65}, "neighbours": {"K1": "12 F (6 at 2.88 and 6 at 3.00 Å) [KF₁₂ cuboctahedron]", "K2": "12 F (3 at 2.65, 6 at 2.92 and 3 at 3.07 Å) and 1 Li at 2.93 Å [KF₁₂ cuboctahedron]", "Li": "6 F (3 at 1.88 and 3 at 2.33 Å) [LiF₆ octahedron, uneven bonds, angles 77 to 100°]", "Nb": "6 F at 1.98 Å [NbF₆ octahedron, angles 87 to 93°]", "F1": "2 Li at 1.88 Å (180° apart) and 4 K (2 at 2.65 and 2 at 2.88 Å)", "F2": "1 Nb at 1.98 Å, 1 Li at 2.33 Å and 4 K (2 at 2.92, 1 at 3.00 and 1 at 3.07 Å)"}, "shortest_distances_of_other_pairs_Å": {"K–Nb": 3.57, "Li–Li": 3.76, "K–K": 3.91}, "lowest_mixture_of_other_formulas": [{"formula": "K3NbF8", "space_group": "P6_3mc", "share_of_atoms": 0.64, "formation_energy_eV_per_atom": -3.318, "structure_is_by_analogy": true}, {"formula": "LiF", "space_group": "Fm-3m", "share_of_atoms": 0.267, "formation_energy_eV_per_atom": -3.171, "structure_is_from": "the Materials Project"}, {"formula": "KF", "space_group": "Fm-3m", "share_of_atoms": 0.08, "formation_energy_eV_per_atom": -2.929, "structure_is_from": "the Materials Project"}, {"formula": "Nb", "share_of_atoms": 0.013}], "energy_above_that_mixture_meV_per_atom": 42}, "notes_on_the_results": {"notes": ["Another state ties with parallel spins, which are shown by convention.", "The lowest orders that were compared lie within 1 meV per magnetic atom of each other, so in this method the crystal would order only below about 10 K, if at all, unless other pairs of spins couple more strongly.", "Through its 6 F, Li shares corners with 3 Li (Li–F–Li 180°) and 3 Nb. Through its 6 F, Nb shares corners with 6 Li. That count leaves out K.", "The magnetic order is undecided, since the lowest states are too close to rank with confidence.", "The band gap is indirect, from H to Γ. Both edges of the gap belong to the majority spin. The least direct gap within one spin lies at L.", "Without a U, the gap in r²SCAN of a compound with moments on an open d shell can be several times too narrow."]}, "run_times": {"relaxation_and_ground_state": ["The learned potential PET-MAD, first guess at the structure, which DFT may not use (15 atoms): 12 s on 4 vCPUs (AMD EPYC).", "r²SCAN single point, 4 runs (15 atoms): from 4 s (100 k-points, light settings) to 7 s (144 k-points, spin-polarised, light settings) on 4 vCPUs (AMD EPYC), summing to 22 s.", "r²SCAN single point, 6 runs (spin-polarised): from 4 s (30 atoms, 50 k-points, light settings) to 21 s (30 atoms, 72 k-points, light settings) on 16 vCPUs, summing to 77 s.", "r²SCAN relaxation (15 atoms, 100 k-points, spin-polarised, 7 steps): 11 s on 16 vCPUs (Intel Xeon).", "r²SCAN single point with band energies, 2 runs (15 atoms, 288 k-points, spin-polarised): 19 s (bands at 105 k-points) and 21 s (bands at 23 k-points) on 16 vCPUs (Intel Xeon).", "Together these used 36 vCPU-minutes."]}}